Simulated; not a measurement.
{"formula": "Na2CaPbO4", "space_group": "P2/m", "property": "Bader charges", "method": {"name": "r²SCAN, with Bader's analysis of the density", "program": "our DFT code", "known_error": "In our tests on over 100 crystals, our DFT code's and VASP's mean charges of an element differed by 0.01 e in the median, and by about 0.3 e at most, in perchlorates, where our DFT code's match a calculation with all the electrons."}, "notes": ["A Bader charge is not an oxidation state: in a salt it's usually smaller, and in an alloy it also counts how the atoms share the space.", "Our own script averages the atoms' charges, and gives any maximum of the density on a bond between two like atoms of a non-metal or metalloid to those atoms.", "The values leave out spin–orbit coupling.", "The remaining notes are on the crystal's structure and ground state.", "The gap in r²SCAN is typically 20 to 30% too narrow, by our tests."], "structure": {"cell": {"a": 5.785, "b": 3.371, "c": 5.824, "beta": 109.18}, "sites": [["Na", "1a", 0, 0, 0], ["Na", "1e", 0.5, 0.5, 0], ["Ca", "1f", 0, 0.5, 0.5], ["Pb", "1g", 0.5, 0, 0.5], ["O", "2m", 0.2627, 0, 0.7151], ["O", "2n", 0.2694, 0.5, 0.2732]], "relaxed_in": "r²SCAN", "starting_structure": "a calculated one from the Alexandria database"}, "values": {"mean_charges_e": {"Na": 0.87, "Ca": 1.55, "Pb": 1.97, "O": -1.31}, "mean_basin_volumes_Å3": {"Na": 8.3, "Ca": 11.3, "Pb": 14.6, "O": 16.2}}, "ground_state": {"method": "r²SCAN", "program": "our DFT code", "energy_above_hull_meV_per_atom": 23, "magnetic_order": "none"}, "run_times": {"this_property": ["Our DFT code, r²SCAN single point with Bader charges (8 atoms, 336 k-points): 19 s on 4 vCPUs (Intel Xeon)."]}}